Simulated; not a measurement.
{"formula": "C10H12N2O10S2Zn", "space_group": "P2_1/c", "property": "orbital make-up of the electronic states", "method": {"name": "r²SCAN+rVV10, with Löwdin's projections of the states", "program": "our DFT code", "known_error": "In our tests on 61 crystals, our DFT code and VASP agreed within 0.05 eV on a centre and 1 point on a share nine times in ten, but another choice of orbitals often changes a share by 10 to 60% of itself, and typically moves a centre by 0.1 eV, or by 0.3 for an early metal's d and 0.7 for a metal's p."}, "notes": ["Our DFT code projects the states on free atoms' orbitals, made orthogonal by Löwdin's method, and our own script averages over energy, so counts and shares are approximate.", "A shell's centre is the mean energy of the middle 80% of its filled states, over all its element's atoms, and its marks are the means around their 10% and 90% points. Its count includes its share of the bonds, so a formally empty shell has one too.", "In our tests against measurement (in arXiv:1505.05245 and arXiv:2007.11150), r²SCAN put the d states of Zn and Cd 1.6 to 3.2 eV too high.", "Energies are from the valence-band top, and states are counted down to −12 eV, or −17 for Zn 3d. A shell may have gaps between its marks, so its centre is a mean and needn't be a level. Weight in a distant band can pull a mark far out, and the centre too.", "The shares of the highest filled and the lowest empty state are means over any states that are degenerate with them. Those within 0.3 eV can differ, since a flatter band nearby can outweigh that state.", "The rest of the states lies in shells that aren't named, such as most elements' outer s, or in no orbital, as between the atoms. Most metals' empty p shells aren't projected on, so their neighbours' counts and shares take in part of that weight.", "The remaining notes are on the crystal's structure and ground state.", "In a crystal of molecules, the gap in r²SCAN+rVV10 was typically 35 to 45% narrower than by G₀W₀ in our tests."], "caution": "Some of these results are doubtful; see the notes after them.", "values": {"filled_shells": {"N 2p": {"electrons_per_atom": 3.6, "centre_eV": -6.47, "lower_mark_eV": -11.1, "upper_mark_eV": -1.8}, "H 1s": {"electrons_per_atom": 0.5, "centre_eV": -6.5, "lower_mark_eV": -10.1, "upper_mark_eV": -3.9}, "Zn 3d": {"electrons_per_atom": 10.0, "centre_eV": -3.78, "lower_mark_eV": -5.3, "upper_mark_eV": -1.8}, "C 2p": {"electrons_per_atom": 2.7, "centre_eV": -5.02, "lower_mark_eV": -10.0, "upper_mark_eV": -0.7}, "O 2p": {"electrons_per_atom": 4.9, "centre_eV": -3.34, "lower_mark_eV": -7.3, "upper_mark_eV": -0.7}, "S 3p": {"electrons_per_atom": 1.5, "centre_eV": -6.9, "lower_mark_eV": -11.1, "upper_mark_eV": -4.2}}, "shares_within_0.3_eV_of_the_valence_band_top_percent": {"O 2p": 50, "C 2p": 32, "N 2p": 11, "Zn 3d": 4, "the rest": 2}, "shares_within_0.3_eV_of_the_conduction_band_bottom_percent": {"C 2p": 76, "N 2p": 9, "O 2p": 8, "S 3p": 1, "the rest": 6}, "shares_of_the_highest_filled_state_percent": {"O 2p": 47, "C 2p": 36, "N 2p": 13, "Zn 3d": 2, "the rest": 1}, "shares_of_the_lowest_empty_state_percent": {"C 2p": 84, "O 2p": 4, "N 2p": 3, "S 3p": 2, "H 1s": 1, "the rest": 7}}, "structure": {"cell": {"a": 4.82, "b": 20.76, "c": 7.235, "beta": 97.5}, "sites": [["N", "4e", 0.4799, 0.1869, 0.4896], ["H", "4e", 0.1955, 0.7351, 0.855], ["H", "4e", 0.1534, 0.1355, 0.3446], ["H", "4e", 0.2439, 0.5877, 0.3325], ["H", "4e", 0.2723, 0.0349, 0.5237], ["H", "4e", 0.398, 0.5226, 0.2969], ["H", "4e", 0.4072, 0.2291, 0.4276], ["Zn", "2a", 0, 0, 0], ["C", "4e", 0.223, 0.6359, 0.7691], ["C", "4e", 0.3015, 0.6891, 0.8754], ["C", "4e", 0.3281, 0.1324, 0.4545], ["C", "4e", 0.3747, 0.5766, 0.799], ["C", "4e", 0.3972, 0.0778, 0.5539], ["O", "4e", 0.1141, 0.665, 0.4211], ["O", "4e", 0.1961, 0.0882, 0.9567], ["O", "4e", 0.212, 0.5428, 0.296], ["O", "4e", 0.2096, 0.2009, 0.8665], ["O", "4e", 0.319, 0.5255, 0.7035], ["S", "4e", 0.0382, 0.1488, 0.9227]], "relaxed_in": "r²SCAN+rVV10", "starting_structure": "a measured one from the Crystallography Open Database"}, "ground_state": {"method": "r²SCAN+rVV10", "program": "our DFT code", "energy_above_hull_meV_per_atom": 178, "magnetic_order": "none"}, "notes_on_the_results": {"notes": ["What a shell has below the lowest energy that is counted, as in the 2s bands of N, O and F, is left out, so its count can be short. That limit may run through a band here, so the marks and centres of N 2p, H 1s, C 2p and S 3p may depend on it.", "The remaining notes are on the crystal's structure and ground state.", "Its volume ends 5% smaller than in the measured structure from which it began. The calculation leaves out thermal and zero-point expansion."]}, "run_times": {"this_property": ["Our DFT code, r²SCAN+rVV10 single point with density of states (74 atoms, 72 k-points, 288-point k-mesh for the density of states): 4.0 min on 16 vCPUs (Intel Xeon)."]}}